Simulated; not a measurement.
{"formula": "MoSeS", "space_group": "P-6m2", "property": "point defect", "of": {"defect": "S on Mo's site", "site": ["Mo", "1d", "1/3", "2/3", 0.5]}, "method": {"name": "r²SCAN+rVV10 supercell at one k-point, searched from several starting structures in PBEsol, corrected for its size, and set against HSE06's band edges", "program": "VASP 6.6.1, with our DFT code for the band edges and the permittivity, and pydefect 0.10.1 for the correction", "known_error": "This sort of defect wasn't checked systematically, but donors' levels deeper than 0.1 eV were 0.4 eV from measured ones on average, and anion vacancies' 0.6 eV; formation energies were 0.5 eV off for Schottky and Frenkel pairs, nearly all in halides, and a like calculation of neutral oxygen vacancies was 0.8 eV off."}, "notes": ["Charges from +2 to −2 were calculated, in a supercell of 54 atoms whose images lie 9.7 Å apart. There, at one mean-value k-point, away from Γ, VASP relaxed 24 defect structures with PBEsol, and then, with r²SCAN+rVV10, the best at each charge that the defect held. A relaxation stops, often at its first step in the second functional, once it is predicted to gain under 4 meV more in the first or 8 meV in the second, and that gain is counted. One that runs out of steps may have up to 50 meV left. The size correction (after Kumagai and Oba) uses a static permittivity of 6.4 to 15.8 by axis. Of two sites it is on the one that is lowest at a charge of +2, by 0.67 eV in PBEsol. Its other charges were started only there, and on another site its levels may differ."], "caution": "Some of these results are doubtful; see the notes after them.", "values": {"host_band_gap_eV": 0.99, "stable_charges": [1, 0, -1], "transition_levels": [{"charges": "+1/0", "above_valence_band_eV": 0.28, "below_conduction_band_eV": 0.7}, {"charges": "0/-1", "above_valence_band_eV": 0.89, "below_conduction_band_eV": 0.09}], "formation_energy_with_fermi_level_at_valence_band_top_eV": {"+1": 3.39, "0": 3.68, "-1": 4.57, "-2": 5.85}, "formation_energy_with_fermi_level_in_mid_gap_eV": 3.68, "growth_for_these_energies": {"favours_the_defect": "most", "chemical_potentials_from_elements_at_0_K_eV": {"S": -0.35, "Mo": -2.27}, "in_equilibrium_with": ["the phases into which the crystal would decompose, in its place", "elemental Se", "solid MoS₂ from the Materials Project", "solid Mo₃Se₄S₂ from our own calculations"]}, "opposite_growth": {"chemical_potentials_from_elements_at_0_K_eV": {"S": -1.49, "Mo": 0.0}, "in_equilibrium_with": ["the phases into which the crystal would decompose, in its place", "elemental Mo", "solid MoS₂ from the Materials Project"], "adds_to_formation_energy_eV": 3.4}, "unpaired_electrons": {"+1": 1, "0": 0, "-1": 1}, "capture_of_a_carrier": {"charge_before": 1, "captures": "electron", "zero_phonon_line_eV": 0.7, "relaxation_energy_eV": 0.07, "mean_phonon_energy_meV": null, "huang_rhys_factor": null, "classical_barrier_to_nonradiative_capture_eV": null, "emission_peak_if_radiative_eV": 0.63, "emission_width_at_300_K_eV": 0.14}}, "structure": {"cell": {"a": 3.237, "c": 12.766}, "sites": [["Mo", "1a", 0, 0, 0], ["Mo", "1d", "1/3", "2/3", 0.5], ["Se", "2g", 0, 0, 0.3683], ["S", "2h", "1/3", "2/3", 0.1204]], "relaxed_in": "r²SCAN+rVV10", "starting_structure": "a calculated one from the Alexandria database"}, "ground_state": {"method": "r²SCAN+rVV10", "program": "our DFT code", "energy_above_hull_meV_per_atom": 13, "magnetic_order": "none"}, "notes_on_the_results": {"notes": ["Aligned by the mean electrostatic potential, HSE06's valence-band top lies 0.25 eV below r²SCAN+rVV10's, and its conduction-band bottom 0.06 eV above r²SCAN+rVV10's, whose gap is 0.67 eV with the supercell's settings. Unless it is said below, a deep level stays put while those edges move, so its depth changes by that edge's shift.", "At a charge of +1, with one unpaired electron and 50% of the atoms' spin on one Se and one Mo, it has 5 Se at 2.39 to 2.84 Å and 2 Mo at 2.59 Å, where Mo had 6 Se at 2.51 Å (of which 1 Se is now 3.41 Å away), and lies 0.8 Å off the site. At a charge of 0, it has 5 Se at 2.42 to 2.95 Å and 2 Mo at 2.59 Å, where Mo had 6 Se at 2.51 Å (of which 1 Se is now 3.37 Å away), and lies 0.8 Å off the site. At a charge of −1, with one unpaired electron and 71% of the atoms' spin on two Mo, it has 4 Se at 2.43 Å and 2 Mo at 2.60 Å, where Mo had 6 Se at 2.51 Å (of which 2 Se are now 3.17 Å away), and lies 0.8 Å off the site.", "These energies put the crystal 13 meV per atom above its competing phases of other formulas, which is within the functional's error, so it is taken as level with them, which narrows the chemical potentials' range or fixes them.", "At a charge of +1 the defect can capture an electron from the conduction-band bottom, which frees 0.70 eV. The atoms then move, by 1.5 amu^½ Å in mass-weighted distance, and give 0.07 eV to phonons, so the emission peaks at 0.63 eV. They relax too little within the cell for the phonons' energy to be told from noise, but by a classical estimate the band is 0.14 eV wide at half its height at 300 K. As it came, that energy is 21 meV, for a Huang–Rhys factor of 3.5, which is only for information. The two states' parabolas cross 1.4 eV up, which is the classical barrier to capture without light. Any error in HSE06's gap passes into these energies. With so little relaxation the barrier can't be told from noise either. In our tests in GaN, this method's emission peaks were 0.15 to 0.9 eV too low.", "These numbers aren't settled, and are only for information. With the Fermi level at the valence-band top, the formation energy came out at 4.21 eV at a charge of +2.", "The level (0/−1) lies so near the conduction-band bottom that the charge −1 may not be stable. Only the nearest neighbours are listed, so longer bonds may be left out.", "The remaining notes are on the crystal's structure and ground state.", "At its size, the gap in r²SCAN+rVV10 is typically 20 to 40% too narrow, by our tests, and can be under half the real one."]}, "run_times": {"this_property": ["Our DFT code, r²SCAN single point, 2 runs (6 atoms): 5 s (98 k-points) and 7 s (432 k-points) on 4 vCPUs (AMD EPYC).", "Our DFT code, r²SCAN single point with band energies, 3 runs (6 atoms): from 6 s (300 k-points, bands at 13 k-points) to 13 s (300 k-points, bands at 124 k-points) on 4 vCPUs (AMD EPYC), summing to 30 s.", "Our DFT code, HSE06 single point with band energies (6 atoms, 243 k-points, bands at 2 k-points): 40 s on 16 vCPUs (AMD EPYC).", "Our DFT code, HSE06 single point (6 atoms, 243 k-points): 28 s on 16 vCPUs (AMD EPYC).", "Our DFT code, r²SCAN DFPT Γ-point phonons, permittivity and Born charges with their ground state (6 atoms, 300 k-points, further k-points of its own for the field's response): 24 s on 16 vCPUs (AMD EPYC).", "pydefect, finite-size charge corrections, 23 runs: 2 to 3 s each on 4 vCPUs (AMD EPYC), summing to 56 s.", "Its runs, timed or not, include those on the perfect crystal, and any on an element, but not those behind its hull of competing phases."]}}